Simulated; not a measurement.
{"formula": "Dy5Ho3N8", "space_group": "R-3m", "property": "effective masses", "method": {"name": "r²SCAN without spin–orbit coupling or phonons, as the bare bands' conductivity masses, averaged over each edge's carriers at 300 K", "program": "Our DFT code and BoltzTraP2 26.3.1"}, "notes": ["A carrier's mass is the harmonic mean over directions.", "The distance to the next band is the least at one k-point, among the states within 0.1 eV of the edge.", "Real 4f levels, which are left out, can lie within the gap, and then take the place of a band edge.", "The remaining notes are on the crystal's structure and ground state.", "Dy and Ho are calculated as trivalent, with their 4f electrons held in the core, so those moments and levels are left out. Their PAW files are pslibrary's, regenerated with an added f projector that was set by agreement with VASP."], "caution": "Some of these results are doubtful; see the notes after them.", "values": {"electron_mass_mₑ": 0.18, "electron_density_of_states_mass_mₑ": 0.54, "effective_density_of_conduction_states_at_300_K_per_cm3": 1e+19, "conduction_bottom_at": "Γ", "distance_to_the_next_conduction_band_eV": 0.0, "hole_mass_mₑ": 0.46, "hole_masses_by_direction_mₑ": {"in the ab plane": 0.46, "along c": 0.47}, "hole_density_of_states_mass_mₑ": 1.2, "effective_density_of_valence_states_at_300_K_per_cm3": 3.2e+19, "valence_top_at": "Γ", "distance_to_the_next_valence_band_eV": 0.0}, "structure": {"cell": {"a": 6.893, "c": 16.885}, "sites": [["Dy", "3a", 0, 0, 0], ["Dy", "3b", 0, 0, 0.5], ["Dy", "9d", 0.5, 0, 0.5], ["Ho", "9e", 0.5, 0, 0], ["N", "6c", 0, 0, 0.2505], ["N", "18h", 0.1663, 0.8337, 0.5837]], "relaxed_in": "r²SCAN", "starting_structure": "a calculated one from the Alexandria database"}, "ground_state": {"method": "r²SCAN", "program": "our DFT code", "energy_above_hull_meV_per_atom": 2, "magnetic_order_without_4f_moments": "none"}, "notes_on_the_results": {"notes": ["Three bands meet at the conduction bottom, to within 5 meV.", "Three bands meet at the valence top, to within 5 meV.", "The gap of these bands, 0.38 eV, is well under HSE06's, 0.86, so a light band's mass is probably too light.", "The remaining notes are on the crystal's structure and ground state.", "In r²SCAN, a gap as narrow as this crystal's is often half the real one, or less."], "on_the_method": {"known_error": "These bands' gap is far from HSE06's, which our tests don't cover, and a light band's mass can then be off by a factor of two or more."}}, "run_times": {"this_property": ["Our DFT code, r²SCAN single point with band energies (16 atoms, 98 k-points, bands at 32 k-points): 26 s on 4 vCPUs (Intel Xeon).", "Our DFT code, r²SCAN single point with band energies, 5 runs (16 atoms, 98 k-points): from 8 s (bands at 249 k-points) to 26 s (bands at 244 k-points) on 16 vCPUs, summing to 77 s.", "BoltzTraP2, band interpolation and Boltzmann transport (16 atoms, 12 bands, 611 irreducible k-points): 23 s on 4 vCPUs (AMD EPYC).", "Together these used 24 vCPU-minutes."]}}